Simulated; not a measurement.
{"formula": "Ba6SeS3Br2", "space_group": "C2/m", "property": "orbital make-up of the electronic states", "method": {"name": "r²SCAN+rVV10, with Löwdin's projections of the states", "program": "our DFT code", "known_error": "In our tests on 61 crystals, our DFT code and VASP agreed within 0.05 eV on a centre and 1 point on a share nine times in ten, but another choice of orbitals often changes a share by 10 to 60% of itself, and typically moves a centre by 0.1 eV, or by 0.3 for an early metal's d and 0.7 for a metal's p."}, "notes": ["Our DFT code projects the states on free atoms' orbitals, made orthogonal by Löwdin's method, and our own script averages over energy, so counts and shares are approximate.", "A shell's centre is the mean energy of the middle 80% of its filled states, over all its element's atoms, and its marks are the means around their 10% and 90% points. Its count includes its share of the bonds, so a formally empty shell has one too.", "Energies are from the Fermi level, and states are counted down to −17 eV. A shell may have gaps between its marks, so its centre is a mean and needn't be a level. Weight in a distant band can pull a mark far out, and the centre too.", "Densities of states are of both spins, and are converged to about 5%, except beside narrow peaks and in dips. Those at the Fermi level are averaged over about 0.1 eV, so beside a steep edge they take in its tail.", "The rest of the states lies in shells that aren't named, such as most elements' outer s, or in no orbital, as between the atoms. Most metals' empty p shells aren't projected on, so their neighbours' counts and shares take in part of that weight.", "The empty d shell of Ba is projected on for the shares, and not for the counts.", "The d shell of Ba is wide enough to take in part of the neighbours' states, so its weight at the Fermi level can be too high.", "These states are calculated without spin–orbit coupling, which would split Ba 5p, Br 4p and Se 4p."], "values": {"filled_shells": {"Ba 5p": {"electrons_per_atom": 6.0, "centre_eV": -14.78, "lower_mark_eV": -15.4, "upper_mark_eV": -13.9}, "Se 4p": {"electrons_per_atom": 5.4, "centre_eV": -3.7, "lower_mark_eV": -4.4, "upper_mark_eV": -3.4}, "S 3p": {"electrons_per_atom": 5.4, "centre_eV": -4.04, "lower_mark_eV": -4.5, "upper_mark_eV": -3.7}, "Br 4p": {"electrons_per_atom": 5.8, "centre_eV": -6.27, "lower_mark_eV": -6.4, "upper_mark_eV": -6.0}}, "states_at_the_fermi_level_per_eV_per_atom": 0.34, "mean_states_per_eV_per_atom_in_ranges_from_the_fermi_level": {"−1.5 to 0 eV": 0.11, "−0.3 to 0 eV": 0.29, "0 to 0.3 eV": 0.41, "0 to 1.5 eV": 0.58}, "shares_at_the_fermi_level_percent": {"Ba 5d": 91, "S 3p": 2, "Br 4p": 1, "Se 4p": 1, "the rest": 5}, "states_at_the_fermi_level_per_eV_per_atom_of_its_element": {"Ba 5d": 0.62, "Se 4p": 0.041, "S 3p": 0.028, "Br 4p": 0.027}}, "structure": {"cell": {"a": 7.881, "b": 13.648, "c": 7.972, "beta": 109.18}, "sites": [["Ba", "4i", 0.2347, 0, 0.7305], ["Ba", "8j", 0.2475, 0.3376, 0.7297], ["Se", "2a", 0, 0, 0], ["S", "2d", 0, 0.5, 0.5], ["S", "4h", 0, 0.1683, 0.5], ["Br", "4g", 0, 0.3334, 0]], "relaxed_in": "r²SCAN+rVV10", "starting_structure": "a calculated one from the Alexandria database"}, "ground_state": {"method": "r²SCAN+rVV10", "program": "our DFT code", "energy_above_hull_meV_per_atom": 0, "magnetic_order": "none"}, "notes_on_the_results": {"notes": ["Within 1.5 eV of the Fermi level the density of states, per eV and atom and averaged over about 0.1 eV, is highest (0.81) at the upper end of that range. Unaveraged, it is under 0.002, as in a gap or a very light band, from about −3.34 to −0.84 eV."]}, "run_times": {"this_property": ["Our DFT code, r²SCAN+rVV10 single point with density of states, 2 runs (12 atoms, 180 k-points, 900-point k-mesh for the density of states): 38 to 89 s each on 16 vCPUs.", "Of these, the runs added for the analysis of the shells (methods run: r²SCAN+rVV10) used 10 vCPU-minutes.", "Of these, the runs added for the analysis of the Fermi level (methods run: r²SCAN+rVV10) used 24 vCPU-minutes.", "A calculation may also rest on runs that weren't added for it."]}}